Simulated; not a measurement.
{"property": "adsorption energy", "adsorbate": "N2H4", "adsorbate_name": "hydrazine", "adsorbate_formula": "H4N2", "surface": "a free monolayer of h-BN", "series": ["Adsorption of N2H4 on layered materials, changing the material"], "definition": "The energy of the slab with one adsorbate, less those of the relaxed clean slab and the free adsorbate, so that a negative one means binding. It has no zero-point, thermal or spin–orbit term.", "method": "Plane-wave PAW DFT, with a dipole correction and Gaussian smearing of 0.01 eV, extrapolated to none. r²SCAN+rVV10 relaxed the slabs at a cutoff of 570 eV with the Γ point. rev-vdW-DF2, RPBE-D3, HSE06-D3 and ωB97M-V are self-consistent single points on those structures, at 510 eV (570 for ωB97M-V). D3 is the dftd3 library's, with zero damping for RPBE and Becke–Johnson damping for HSE06. The free adsorbate is in a box, at Γ. The DFT code's cutoffs are the middle of a smooth edge, and its single points have its search for lower electronic states. The slab's runs have no spin, and that with the adsorbate was tested for a magnetic state.", "slab": "The sheet has the bulk crystal's lattice, and one atom is held so that it can't drift. Its cell has 25 B and 25 N, and one adsorbate on one side, which is 0.74 per nm².", "search": "The learned potential PET-MAD with D3 proposed poses from 80 starts and 48 further moves. DFT took a few steps in 10 trials, and went on to relax 4. The search was for the whole molecule, and didn't look for its reactions, whose products may lie much lower. Starts were put in contact, so a barrier may lie between the gas and a structure here.", "known_errors": "Against 9 measured energies of hydrocarbons, N₂ and CO on graphite or graphene, r²SCAN+rVV10 passed our check. It missed them by 0.01 eV on average (3% of their mean), and changes between like cases by 0.02 eV (7%). The other methods' errors in the energies were 6% in rev-vdW-DF2 and 6% in RPBE-D3. No other layered crystal was checked, so this case counts as unchecked. In 76 adsorptions of molecules on silicon and, less often, its oxide and nitride, mostly weak ones, the mean differences from our values corrected to CCSD(T) were 8% (0.05 eV) for r²SCAN+rVV10, 10% for rev-vdW-DF2, 12% for ωB97M-V, 15% for RPBE-D3 and 17% for HSE06-D3. In 70 random cases, two searches that were at least as thorough as this one differed by over 0.05 eV in five (by up to 1.2 eV, or about 50%), and in a sixth only one of them found a minimum with the molecule whole. So a lower structure is missed in a few per cent or more. In 25 cases, 1.3 to 2 times the area moved the energy by 0.02 eV on average (1%), and 0.19 at most. In 27 cases on nine crystalline faces, a slab half as thick again moved it by 0.01 eV on average (1%) and 0.08 at most, but on rutile TiO₂(110) the thickness moved it by up to 0.3 eV (12%).", "adsorption_energy_eV": {"r²SCAN+rVV10": -0.24, "rev-vdW-DF2": -0.21, "RPBE-D3": -0.22, "HSE06-D3": -0.22, "ωB97M-V": -0.25}, "agreement": "The 5 functionals agree on the sign. They span 0.04 eV, or 17% of r²SCAN+rVV10's value.", "in_r²SCAN+rVV10": {"geometry": {"about": "A bond here is a distance within 0.4 Å of the sum of two covalent radii, or 0.3 Å with H.", "binding": "No atom of it is within bonding distance of the surface, and it has no ordinary hydrogen bond.", "pair_that_comes_nearest_to_a_bond_ang": {"adsorbate N to surface B": 3.0}, "height_of_its_lowest_N_over_the_outermost_B_and_N_ang": 2.98, "its_most_changed_bonds_free_and_adsorbed_ang": {"N–H": [[1.011, 1.013], [1.015, 1.017], [1.015, 1.016], [1.011, 1.012]], "N–N": [[1.434, 1.433]]}, "largest_move_in_the_slab_but_for_H_ang": {"N": 0.04}, "shortest_distance_to_its_periodic_images_ang": 10.02}, "parts_of_the_energy_eV": {"straining_the_slab": 0.01, "straining_the_adsorbate": -0.01, "joining_the_two_in_those_shapes": -0.24}, "rVV10's_term_within_the_whole_eV": -0.12, "bader_charges_e": {"net_on_the_adsorbate's_atoms": 0.0}, "dipole_of_the_free_adsorbate_debye": 1.91, "shift_of_the_vacuum_level_on_adsorption_eV": -0.05, "vibrations": {"about": "Harmonic and unscaled. The slab is fixed. Modes against the surface are rough, and those under 100 cm⁻¹ aren't listed.", "free_per_cm": [3555, 3549, 3451, 3439, 1686, 1671, 1332, 1302, 1119, 990, 799, 427], "adsorbed_per_cm": [3544, 3536, 3441, 3426, 1681, 1665, 1331, 1301, 1119, 998, 807, 430, 124], "change_of_zero_point_energy_on_adsorption_eV": 0.02}, "other_relaxed_structures": [{"binding": "1 of its N is bonded to 1 B of the surface.", "closest_bonds": ["adsorbate N (which had bonds to 2 H and 1 N) to surface B (which had bonds to 3 N), 1.77 Å"], "energy_from_the_same_zero_eV": -0.17}], "structure": {"about": "In Å, from the slab's nearest atom, with z along the outward normal.", "cell_ang": [[12.503, 0.0, 0.0], [-6.251, 10.828, 0.0], [0.0, 0.0, 17.0]], "adsorbate": ["N -0.27 1.44 3.30", "N -0.34 2.84 2.98", "H -1.16 1.10 3.66", "H -0.09 0.95 2.44", "H -0.08 3.35 3.82", "H -1.28 3.13 2.73"], "nearest_atoms_of_the_slab": ["N 0.00 0.00 0.00", "B -1.25 0.72 -0.01", "B 1.25 0.72 -0.01", "N -1.25 2.17 -0.02", "B 0.00 2.89 0.00", "B -2.50 2.89 -0.01", "N 1.25 2.16 -0.02", "N -2.50 4.33 0.00", "N 0.00 4.33 -0.03", "B -1.25 5.05 -0.01", "B 0.00 -1.44 0.00", "N -2.50 0.00 0.00", "N 2.50 0.00 -0.01", "N -3.75 2.17 0.00"]}}, "orbital_levels_from_the_vacuum_eV": {"about": "A thin slab's edges differ from a thick crystal's, and may be those of either face. An empty level within 1.2 eV of the vacuum is left out.", "r²SCAN+rVV10": {"clean_slab_over_the_whole_zone": {"highest_filled": -6.03}, "free_adsorbate": {"highest_filled": -6.03}, "clean_slab_on_the_mesh": {"highest_filled": -6.44}, "with_the_adsorbate_on_the_mesh": {"highest_filled": -6.08, "shares_of_those_on_the_adsorbate": [0.87]}}, "HSE06": {"clean_slab_over_the_whole_zone": {"highest_filled": -6.57}, "free_adsorbate": {"highest_filled": -6.9}, "clean_slab_on_the_mesh": {"highest_filled": -7.0}, "with_the_adsorbate_on_the_mesh": {"highest_filled": -6.84, "shares_of_those_on_the_adsorbate": [0.54]}}}, "runs_below": "They are those on the slab with its adsorbate, and any that ran out of memory. The references' had like inputs, and are left out with their warnings. The first steps were stopped after six on purpose, which the DFT code can call a failure.", "run_times": ["search for poses with the learned potential PET-MAD-S 1.6.0 and D3 (56 atoms): 724 s on 16 vCPUs (AMD EPYC).", "r²SCAN+rVV10 first steps from several poses in the DFT code, 3 runs (56 atoms): 80 to 234 s each on 8 vCPUs (Intel Xeon).", "r²SCAN+rVV10 relaxation, 3 runs (56 atoms): 37 to 99 s each on 8 vCPUs (AMD EPYC, Intel Xeon).", "r²SCAN+rVV10 forces at displaced structures, for vibrations, in the DFT code (56 atoms): 772 s on 8 vCPUs (Intel Xeon).", "r²SCAN+rVV10 single point, 3 runs (56 atoms): 36 to 62 s each on 8 vCPUs (AMD EPYC).", "rev-vdW-DF2 and RPBE single points (56 atoms): 14 s on 8 vCPUs (AMD EPYC).", "HSE06 single point (56 atoms): 95 s on 8 vCPUs (AMD EPYC).", "ωB97M-V single point (56 atoms): 542 s on 8 vCPUs (Intel Xeon)."]}